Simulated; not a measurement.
{"formula": "Ti2O(AsO4)2·H2O", "space_group": "C2", "property": "spin–orbit splittings at the band edges", "method": {"name": "r²SCAN with spin–orbit coupling", "program": "dft", "known_error": "In our tests on 11 semiconductors with no atom heavier than tellurium, r²SCAN's split-off energies were typically 5% under the measured ones (in Carrier and Wei, arXiv:cond-mat/0403409), while its gaps are usually too narrow, and its spin splittings have had only one test against measurement (Sakano et al., arXiv:1205.3005)."}, "notes": ["The bands, and so the gap, were made self-consistent with spin–orbit coupling, with no atom moved.", "Coordinates of k are in the reciprocal axes of the conventional cell.", "The remaining notes are on the crystal's structure and ground state.", "In a wide-gap oxide of Ti, V, Nb, Ta, Mo or W, the gap in r²SCAN is typically 0 to 15% below the measured edge of absorption, by our tests."], "values": {"r²SCAN_gap_without_the_coupling_eV": 3.65, "r²SCAN_gap_with_the_coupling_eV": 3.64, "valence_top_at": "zone-boundary point k = (0.5, 0.5, −0.5)", "conduction_bottom_at": "near k = (0.67, 0, −0.08)", "valence_spin_splitting_meV": 0, "valence_spin_splitting_coefficient_α_eV_Å": "under 0.05", "conduction_spin_splitting_meV": 22}, "structure": {"cell": {"a": 7.695, "b": 7.154, "c": 7.534, "beta": 117.76}, "sites": [["Ti", "4c", 0.2207, 0, 0.218], ["H", "4c", 0.054, 0.2837, 0.438], ["As", "2a", 0, 0.6031, 0], ["As", "2b", 0, 0.8741, 0.5], ["O", "2a", 0, 0.0657, 0], ["O", "2b", 0, 0.3709, 0.5], ["O", "4c", 0.1107, 0.4646, 0.9037], ["O", "4c", 0.1155, 0.0166, 0.4113], ["O", "4c", 0.1663, 0.736, 0.1873], ["O", "4c", 0.1685, 0.7421, 0.6842]], "relaxed_in": "r²SCAN", "starting_structure": "a guess, made by putting other elements into another crystal's structure, and relaxing or resizing it with learned potentials"}, "ground_state": {"method": "r²SCAN", "program": "dft", "energy_above_hull_meV_per_atom": 0, "magnetic_order": "none"}, "notes_on_the_results": {"notes": ["Without the coupling, neither edge is a threefold level that lies clear of the other bands, so no split-off energy is given.", "Spins at the valence edge: the band's two branches lie within 1 meV of each other. Near the zone-boundary point k = (0.5, 0.5, −0.5) they have no splitting that is linear in k, or one with a coefficient under 0.05 eV Å. The fit gives about 0.006, which is too small to be resolved here.", "Spins at the conduction edge: the band's two branches lie 22 meV apart, with their spins roughly along [3 0 2]. The edge is a valley away from the k-points at which time reversal makes them meet, so it has no linear coefficient.", "The remaining notes are on the crystal's structure and ground state.", "The crystal's relaxation began in space group P2_1 with 32 atoms in the primitive cell, and ended within 0.03 Å of the higher symmetry of space group C2."]}, "run_times": {"this_property": ["r²SCAN+SOC single point with band energies (16 atoms, 63 k-points, with a search for the band edges over many further k-points): 38 s on 16 vCPUs (Intel Xeon)."]}}